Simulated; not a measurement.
{"formula": "Ag3AmF7", "space_group": "Cm", "property": "magnetic ground state among collinear orders", "method": {"name": "r²SCAN", "program": "dft", "known_error": "On compounds of Ce, Yb and the actinides in our tests, it told rightly whether a magnet has a net moment or is an antiferromagnet in 29 of 41, and gave moments to 30 of 43 that have no magnetic order."}, "notes": ["The moments are spins alone, and a site's is that within a sphere whose radius is about 0.4 of its atom's shortest bond.", "A label such as Ag2 counts that element's sites, in the structure's order.", "The values with spin–orbit coupling rest on a further run, with no atom moved and the spins started along c. All the others leave it out.", "Nearly all the compounds of Am from which the hull is built are copies of like elements' compounds, so a missing competing phase is likelier than usual.", "A partly filled 5f shell has several states in r²SCAN, and a calculation can end in one that is up to 0.1 eV per atom above the lowest, with another gap and another ranking of the magnetic orders. In our tests against measurement, r²SCAN bound trivalent americium too weakly, by about 0.8 eV for each Am atom, and tetravalent by 0.4. So it can make americium divalent where it really isn't.", "The moments on americium are the spins alone, without the orbital moment. In trivalent americium, the usual kind, the orbital moment cancels the spin, so americium may really have no moment.", "r²SCAN puts the filled 5f levels of americium too high and the empty ones too low, so the real gap may be much wider than r²SCAN's, as it was by 1.5 to 2 eV in our tests of three dioxides."], "caution": "Some of these results are doubtful; see the notes after them.", "structure": {"cell": {"a": 8.243, "b": 7.765, "c": 6.885, "beta": 126.35}, "sites": [["Ag", "2a", 0, 0, 0], ["Ag", "4b", 0.0199, 0.2346, 0.515], ["Am", "2a", 0.5269, 0, 0.9907], ["F", "2a", 0.2171, 0, 0.8924], ["F", "2a", 0.6322, 0, 0.746], ["F", "2a", 0.8758, 0, 0.238], ["F", "4b", 0.1145, 0.2958, 0.2509], ["F", "4b", 0.3946, 0.2237, 0.7513]], "relaxed_in": "r²SCAN", "starting_structure": "a guess, made by putting other elements into another crystal's structure, with its cell estimated from like compounds, by learned potentials and a fit to DFT's volumes"}, "values": {"magnetic_order": "ferromagnetic", "kind_of_order_is_decided_in_this_method": false, "net_moment_μB_per_formula_unit": 5.0, "magnetisation_T": 0.33, "site_moments_μB": {"Ag2": -0.04, "Am": 4.65, "F4": -0.03}, "with_spin_orbit": {"sizes_of_spin_moments_μB": {"Am": 4.43}, "net_spin_moment_μB_per_formula_unit": 4.84}, "without_it_on_the_same_k_points": {"sizes_of_spin_moments_μB": {"Am": 4.65}, "net_spin_moment_μB_per_formula_unit": 5.0}, "list_of_orders": [{"order": "parallel spins", "energy_meV_per_magnetic_atom": 0}, {"order": "spins opposed in none of the Am–Am pairs at 5.66 Å, all at 6.77 Å and all at 6.89 Å", "energy_meV_per_magnetic_atom": 0.6}, {"order": "spins opposed in half of the Am–Am pairs at 5.66 Å, half at 6.77 Å and none at 6.89 Å", "energy_meV_per_magnetic_atom": 1.0}, {"order": "spins opposed in half of the Am–Am pairs at 5.66 Å, half at 6.77 Å and all at 6.89 Å", "energy_meV_per_magnetic_atom": 1.2}, {"order": "spins opposed in all of the Am–Am pairs at 5.66 Å, none at 6.77 Å and all at 6.89 Å", "energy_meV_per_magnetic_atom": 1.5}]}, "ground_state": {"method": "r²SCAN", "program": "dft", "energy_above_hull_meV_per_atom": 20}, "notes_on_the_results": {"notes": ["By their coarse meshes of k-points, the list's energies can be several meV off.", "The magnetic order is undecided, since the lowest states are too close to rank with confidence. One of them has opposed spins and no net moment, and the values are for another.", "This is the lowest state found from six collinear starts. The list's distances and energies, per Am, are from rougher runs with fewer k-points, on the structure relaxed from parallel spins. With the full k-points, and relaxed only where that promised a gain, the best other state lies 0.6 meV per Am higher. In the rougher runs, an opposed order at +1.0 meV per Am has a gap in r²SCAN that is 0.06 eV wider than parallel spins'. The list leaves out further states, from +2.0 up."]}}